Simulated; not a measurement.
{"formula": "CuInSe2", "space_group": "P3m1", "property": "plasma frequency and Fermi velocity", "method": {"name": "r²SCAN+rVV10", "program": "The DFT code and BoltzTraP2 26.3.1", "known_error": "In our tests on 28 metals, its plasma frequencies missed the measured ones by 13% in the median and were mostly too high, most of all in the magnets Fe and FeSn, at 1.7 and 2.6 times the measured."}, "notes": ["BoltzTraP2 interpolated the bands from 1785 irreducible k-points. The sums over the Fermi surface are at 300 K, without spin–orbit coupling. The plasma frequency is Drude's, unscreened. All electrons are taken to have one mean free path λ, which isn't calculated. Correlations that make electrons heavier are left out.", "The remaining notes are on the crystal's structure and ground state.", "r²SCAN+rVV10 puts Cu's and Ag's filled d levels too high, so such a compound's gap is typically 0.6 to 1.1 eV too narrow, and can close."], "caution": "Some of these results are doubtful; see the notes after them.", "structure": {"cell": {"a": 4.074, "c": 6.74}, "sites": [["Cu", "1a", 0, 0, 0], ["In", "1b", "1/3", "2/3", 0.4433], ["Se", "1a", 0, 0, 0.6289], ["Se", "1b", "1/3", "2/3", 0.0683]], "relaxed_in": "r²SCAN+rVV10", "starting_structure": "a calculated one from the Alexandria database"}, "values": {"plasma_frequency_eV": 0.72, "rms_fermi_velocity_1e5_m_per_s": 2.01, "resistivity_times_mean_free_path_1e-16_ohm_m2": 219, "lowest_plasma_frequency_eV": 0.63, "highest_plasma_frequency_eV": 0.76, "resistivity_times_mean_free_path_along_best_axis_1e-16_ohm_m2": 186, "resistivity_times_mean_free_path_along_worst_axis_1e-16_ohm_m2": 335}, "ground_state": {"method": "r²SCAN+rVV10", "program": "dft", "energy_above_hull_meV_per_atom": 67, "magnetic_order": "none"}, "notes_on_the_results": {"notes": ["The plasma frequency is 0.76 eV in the ab plane and 0.63 along c, with a root mean square of 0.72. On their own k-mesh, these sums have 0.12 states per eV and atom at the Fermi level.", "The resistivity times λ is 186 × 10⁻¹⁶ Ω m² in the ab plane and 335 along c, with a harmonic mean of 219.", "In this method it has few carriers, whose number rests on a slight overlap of the bands, so these figures are only rough.", "The remaining notes are on the crystal's structure and ground state.", "The crystal lies 67 meV per atom above another structure of this formula, a measured one (COD 1563481) in space group I-42d."]}, "run_times": {"this_property": ["r²SCAN+rVV10 single point with band energies, 5 runs (4 atoms, 576 k-points): from 22 s (bands at 101 k-points) to 31 s (bands at 320 k-points) on 4 vCPUs (AMD EPYC), summing to 2.3 min.", "r²SCAN+rVV10 single point with band energies, 2 runs (4 atoms, 576 k-points): 14 s (bands at 664 k-points) and 34 s (bands at 1,785 k-points) on 16 vCPUs (AMD EPYC).", "BoltzTraP2, band interpolation and Boltzmann transport, 4 runs (4 atoms, 3 bands): from 2 s (101 irreducible k-points) to 20 s (1,785 irreducible k-points) on 4 vCPUs (Intel Xeon), summing to 29 s.", "Together these used 24 vCPU-minutes."]}}